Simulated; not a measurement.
{"formula": "PtAuZn", "space_group": "Amm2", "property": "optical response and colour of a metal", "method": {"name": "r²SCAN", "program": "our DFT code", "known_error": "In our tests on 21 metals, its reflectance near 633 nm missed the measured one by 4 percentage points in the median, but by 19 to 28 in copper, TiN and AuAl₂, and in an earlier test by 38 in VN."}, "notes": ["The spectrum is that of independent particles, without local fields or spin–orbit coupling. The free electrons' damping isn't calculated, but taken as 0.1 eV. The transitions between bands are smeared by 0.1 eV, and their lifetimes, which would smooth peaks and dips, are left out.", "A reflectance is a flat surface's at normal incidence, and the colour is that of its mirror reflection in daylight. They and ε are means over polarisations. The film is free-standing and has that mean ε, and the sunlight is AM1.5G. The sphere is far smaller than the wavelength, and a value for a range is a mean over photon energy.", "r²SCAN puts the filled d bands of Au too high, so any transitions from them begin too low, in a true metal by some tenths of an eV.", "The lowest plasmon is taken as the first energy at which ε₁ rises through zero with an ε₂ under 2, or under 5 if that zero is sharp."], "values": {"unscreened_plasma_energy_of_free_electrons_eV": 5.84, "least_unscreened_plasma_energy_over_polarisations_eV": 4.57, "polarisation_of_plasmon_and_onset": "along a", "lowest_plasmon_eV": null, "interband_onset_eV": null, "reflectance_percent": {"450 nm": 51, "550 nm": 56, "633 nm": 61, "650 nm": 62}, "permittivity_at_633_nm": {"ε1": -6.4, "ε2": 18}, "interband_ε2": {"0.5 eV": 26, "0.75 eV": 31, "1 eV": 36, "1.25 eV": 33, "1.5 eV": 25, "2 eV": 17, "3 eV": 12, "5 eV": 6.7}, "plasmonic_quality_−ε1/ε2_at_633_nm": 0.36, "colour_CIELAB": {"L*": 80, "a*": 2, "b*": 5, "C*": 6}, "sunlight_absorbed_by_an_opaque_piece_percent": 37, "daylight_through_a_10_nm_film_percent": 27, "width_of_hyperbolic_range_eV": 0.0, "absorption_of_a_small_sphere_in_water_um2_per_um3": {"400 to 700 nm": 18, "700 to 1350 nm": 4.3}, "mean_interband_ε2_from_800_to_2500_nm": 31}, "structure": {"cell": {"a": 3.787, "b": 4.065, "c": 11.994}, "sites": [["Pt", "2a", 0, 0, 0], ["Pt", "2a", 0, 0, 0.3257], ["Au", "2a", 0, 0, 0.6547], ["Au", "2b", 0.5, 0, 0.8282], ["Zn", "2b", 0.5, 0, 0.1609], ["Zn", "2b", 0.5, 0, 0.4842]], "relaxed_in": "r²SCAN", "starting_structure": "a calculated one from the Alexandria database"}, "ground_state": {"method": "r²SCAN", "program": "our DFT code", "energy_above_hull_meV_per_atom": 83, "magnetic_order": "none"}, "repeats": [{"of": "a metal's optical spectrum", "report": ["Where the record gives no value, any figure that this repeat has for it isn't a value either.", "Optical spectrum by independent particles, in VASP with r²SCAN, on the structure that r²SCAN relaxed in our DFT code, without local fields or spin–orbit coupling. It takes from our DFT code what the highest bands add to ε₁. The free electrons' damping isn't calculated, but taken as 0.1 eV. VASP smears the transitions by 0.25 eV, against 0.1 in our DFT code, so more of the lowest ones' absorption can show at 0.5 eV.", "The free electrons' plasma energy is 5.81 eV (7.1 along a, 4.6 along b and 5.5 along c). The plasmon is given for light polarised along a, where the crystal conducts best. That polarisation's ε₁ first rises through zero at 7.75 eV, but with an ε₂ of 4.2 that is too damped to count as a plasmon. With such a loss a zero counts only if its width is under a fifth of its energy, and this one's width is more than that energy. That polarisation has no plasmon up to 24 eV.", "The transitions between bands give a mean ε₂ of 35 at 0.5 eV, 33 at 1 eV, 18 at 2 eV, 12 at 3 eV and 6.7 at 5 eV. For light polarised along a, their ε₂ is already over 1 at 0.3 eV, the lowest energy that is looked at, so no onset is given.", "At 633 nm (1.96 eV) the mean ε is −6.4 + 19i, so that −ε₁/ε₂ is 0.35, and a flat surface reflects 61%, as a mean over polarisations. By axis it reflects 66% along a, 60% along b and 59% along c, a contrast of 7 points.", "It reflects 51% at 450 nm, 56% at 550 nm and 62% at 650 nm. In daylight that is a lightness L* of 80, with a* = 2 (red is positive and green negative) and b* = 6 (yellow is positive and blue negative), for a chroma of 6.", "An opaque piece absorbs 37% of sunlight (AM1.5G), and a free film 10 nm thick, with its ε averaged over directions, would pass 27% of daylight.", "A sphere of it in water, far smaller than the wavelength, has a cross-section for absorption, in μm² for each μm³, of 18 from 400 to 700 nm and 4.4 from 700 to 1350 nm, as means over photon energy. It has no strong, clear peak between 0.5 and 5 eV, but rises to 70 by 5 eV. The sphere's plasmon needs ε₁ near −3.5 and a small ε₂.", "From 800 to 2500 nm the transitions between bands give a mean ε₂ of 32. Within that range their ε₂ is 35 at 0.5 eV, 34 at 0.75 eV, 33 at 1 eV, 31 at 1.25 eV and 25 at 1.5 eV.", "From 0.70 eV to 1.38 eV, ε₁ is negative for one polarisation and positive for another, and that is the widest of several such stretches. But to count as hyperbolic it has to be larger in size than ε₂ in both, and no such range is 0.05 eV wide. Within that stretch it comes nearest at 0.95 eV, where ε is −39 + 39i along a, 7.6 + 38i along b and −19 + 34i along c.", "These values are from the mean of the spectra on several k-meshes, whose plasma energies are 5.7, 5.8 and 5.9 eV."]}], "notes_on_the_results": {"notes": ["The free electrons' plasma energy is 5.84 eV (7.0 along a, 4.6 along b and 5.7 along c). The plasmon is given for light polarised along a, where the crystal conducts best. That polarisation's ε₁ first rises through zero at 5.61 eV, but with an ε₂ of 5.5 that is too damped to count as a plasmon. That polarisation has no plasmon up to 24 eV.", "Up to 8 eV, the mean ε₂ of the transitions between bands has a local peak of 38 at 1.1 eV. For light polarised along a, the ε₂ of the transitions between bands is already over 1 at 0.3 eV, the lowest energy that is looked at, so no onset is given.", "At 633 nm, depending on the polarisation, it reflects 65% along a, 60% along b and 58% along c, a contrast of 6 points by the unrounded values.", "The absorption of a small sphere of it in water has no strong, clear peak between 0.5 and 5 eV, but rises to 68 μm² per μm³ by 5 eV. The sphere's plasmon needs ε₁ near −3.5 and a small ε₂.", "From 0.66 eV to 1.33 eV, ε₁ is negative for one polarisation and positive for another, and that is the widest of several such stretches. But to count as hyperbolic it has to be larger in size than ε₂ in both, and no such range is 0.05 eV wide. Within that stretch it comes nearest at 0.92 eV, where ε is −35 + 38i along a, 12 + 39i along b and −15 + 36i along c."]}, "run_times": {"this_property": ["Our DFT code, r²SCAN single point with independent-particle optics (6 atoms, 648 k-points, 89 bands, k·p interpolation between the k-points): 80 s on 4 vCPUs (AMD EPYC)."]}}